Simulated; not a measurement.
{"step": "SiH3Cl* → SiH2Cl* + H*", "face": "IrSi(011)", "about": "Part of a network of reactions for the thermal atomic layer deposition of IrSi on itself. The slab was cut from the crystal at rev-vdW-DF2's lattice (a = 5.556, b = 3.295, c = 6.265 Å), and is 7.4 Å thick, with its lowest 50% of atoms held and Si outermost. In rev-vdW-DF2 it had the lowest surface energy, by only 1 to 3%, of 38 endings of 9 low-index faces that aren't polar, each in its smallest cell, at chemical potentials midway between those of the film's equilibria with its two neighbouring solids. In rev-vdW-DF2's tests of this slab with Cl, CO and an adatom, a finer k-mesh than the energies' moved an energy of adsorption by up to 0.03 eV (1.6%), and more held layers by 0.07 eV (4.1%), where the percentages are of those energies' mean size.", "method": "Plane-wave PAW DFT in our DFT code. rev-vdW-DF2 made the structures and vibrations, from starts that learned potentials proposed, and r²SCAN+rVV10, optB88-vdW and RPBE are single points on those structures. optB88-vdW is close kin to rev-vdW-DF2, so their agreement shows little, and RPBE has no dispersion, so it binds large fragments too weakly. A star marks what is adsorbed. Each fragment is alone in its cell on a clean face, where a film that grows is crowded and rough. Energies are electronic, with no zero-point energy unless they say so. The slab is Ir48Si48, with its lowest 48 atoms held, in a cell of 1.57 nm² by 25 Å, with a dipole correction. Its k-mesh is 2×2 shifted for structures and 2×2 shifted for energies, which are extrapolated from a Gaussian smearing of 0.2 eV. Each energy had a search for lower electronic states. rev-vdW-DF2's also tested for a magnet, and the other methods have spin only where it found one. Wavenumbers are with the slab held still, so by the reduced mass the stretch of a bond to one of its atoms is too low, by up to about half where that atom is much the lighter. Reactants and products are each at their lowest found, and apart, from runs that aren't among those timed here. For a metal complex that any cycle doses, a whole silane, H2, O2, O3 and N2O, that is only among the forms in which it lands from the gas. Free molecules and solids were relaxed in rev-vdW-DF2 too, in cells and meshes of their own, and each method has one cutoff for them and the slab. Atoms count as bonded within 1.22 times the sum of their covalent radii plus 0.1 Å, and hollows of different stacking aren't told apart.", "search": "The learned potential PET-MAD began 18 scans and 40 guesses with the bonds half made, and refined the lowest, which it also tried at 24 other places. Another learned potential climbed from 32 copies of the lowest tops. DFT tried 3 of the lowest paths, and a lower one may exist. Moves between sites and conformers are taken to be faster than the step. One calculator jumped between all these structures, which is the likely cause of any warning on its trajectory's energy.", "known_errors": ["Against 15 barriers of small molecules on Ru, Rh, Ir and NiAl, derived from measurements (three are those of functionals that match molecular beams, one of them RPBE), the mean absolute error was 0.41 eV (46% of the mean size) in rev-vdW-DF2, 0.50 (55%) in r²SCAN+rVV10, 0.35 (39%) in optB88-vdW and 0.16 (18%) in RPBE. On average rev-vdW-DF2 put the 7 from the gas 0.56 eV (77%) too low, the 5 splittings on the surface 0.29 eV (31%) too low and the 3 recombinations 0.28 eV (22%) too high. In rev-vdW-DF2, 29 differences between them of over 0.2 eV (0.87 on average) were 58% off, and 86% had the right sign. So rev-vdW-DF2 missed our pass mark (0.2 eV and 25%, with differences under 50% off and 85% right in sign). RPBE met it. Trends between faces are barely tested. No measured case had a halogen, a precursor or a large ligand, or was on Mo or a silicide.", "A random 162 steps were searched again on PET-MAD alone, about three times as hard and from another seed. In rev-vdW-DF2 its top was over 0.1 eV lower (about 14% of a typical barrier) in 24, and that much higher in 11. Only 10 of the lower ones were converged saddles that lead to the products, and those were at most 0.5 eV lower.", "As a test of the program alone, VASP made r²SCAN+rVV10 single points on the same structures for 1099 steps of smaller fragments without spin. Its barriers differed from our DFT code's by a mean 0.004 eV (0.6% of their mean size), and by at most 0.03."], "outcome": "The top is a saddle that was converged on DFT's forces, with a negative curvature along its mode. DFT relaxations from its two sides gave the structures before and after it. Those could stop at 0.05 eV/Å, so either may be a shelf and no true minimum.", "top_above_the_reactants_eV": {"rev-vdW-DF2": -0.01, "r²SCAN+rVV10": -0.03, "optB88-vdW": 0.05, "RPBE": 0.08, "range": "0.11 eV, of values near zero (0.08 eV without RPBE)"}, "top_above_the_free_molecule_eV": {"rev-vdW-DF2": -0.4, "r²SCAN+rVV10": -0.49, "optB88-vdW": -0.38, "RPBE": 0.28, "range": "0.77 eV, 199% of their mean size (0.11 eV without RPBE)", "signs": "differ, but only by RPBE's"}, "reaction_energy_eV": {"rev-vdW-DF2": -1.65, "r²SCAN+rVV10": -1.98, "optB88-vdW": -1.39, "RPBE": -1.4, "range": "0.59 eV, 37% of their mean size (0.59 eV without RPBE)", "signs": "agree"}, "rates": {"about": "By transition-state theory, at kT/h over the highest in free energy of the top and the two sides, with no tunnelling, diffusion or count of equivalent paths. Where two fragments meet, a constant is per site, and is to be multiplied by both coverages. The adsorbate's atoms vibrate harmonically on a rigid slab, with imaginary modes and those under 50 cm⁻¹ raised to that, which understates the entropy of what is loosely bound.", "°C": [200, 300, 400], "forward": {"rev-vdW-DF2_zero_point_change_to_the_top_eV": -0.02, "rev-vdW-DF2_prefactor_over_the_top_at_300_°C_per_s": "3.6e+11", "log10_rate_constant_per_s": {"rev-vdW-DF2": [11.9, 11.8, 11.8], "r²SCAN+rVV10": [12.1, 12.0, 11.9], "optB88-vdW": [11.3, 11.3, 11.3], "RPBE": [10.9, 11.0, 11.1], "range": [1.2, 1.0, 0.8], "range_without_RPBE": [0.8, 0.7, 0.6]}}, "backward": {"rev-vdW-DF2_zero_point_change_to_the_top_eV": 0.02, "rev-vdW-DF2_prefactor_over_the_top_at_300_°C_per_s": "2.9e+13", "log10_rate_constant_per_s": {"rev-vdW-DF2": [-4.2, -1.1, 1.1], "r²SCAN+rVV10": [-7.5, -3.8, -1.2], "optB88-vdW": [-2.1, 0.7, 2.6], "RPBE": [-2.5, 0.3, 2.3], "range": [5.4, 4.5, 3.8], "range_without_RPBE": [5.4, 4.5, 3.8]}}, "from_the_gas": {"about": "Of an ideal gas that is trapped at every collision, and then either leaves or takes this step, on 15 sites a nm².", "collisions_per_site_and_s_at_10_Pa": [9900.0, 9000.0, 8300.0], "log10_chance_per_collision": {"rev-vdW-DF2": [-0.1, -0.3, -0.6], "r²SCAN+rVV10": [0.0, -0.1, -0.2], "optB88-vdW": [-0.2, -0.4, -0.7], "RPBE": [-6.7, -6.1, -5.6], "range": [6.7, 6.0, 5.4], "range_without_RPBE": [0.2, 0.3, 0.5]}}}, "in_rev-vdW-DF2": {"apart": {"SiH3Cl*": "no bond to the slab", "H*": "H to 1 Ir", "SiH2Cl*": "Si to 2 Ir; H to 1 Ir; Cl to 1 Si"}, "along_the_path": {"before": {"eV_against_the_top_on_the_structures_mesh": -0.02, "parting_Si1–H3_Å": 1.53, "bonded": "no bond to the slab"}, "top": {"eV_against_the_top_on_the_structures_mesh": 0.0, "parting_Si1–H3_Å": 1.58, "bonded": "Si to 1 Ir; H to 1 Ir"}, "after": {"eV_against_the_top_on_the_structures_mesh": -0.82, "parting_Si1–H3_Å": 2.31, "bonded": "Si to 1 Ir and 1 Si; H to 2 Ir; Cl to 1 Si"}}, "at_the_top": {"bonds_to_the_slab_Å": {"Si1–Ir(s)": [2.94], "H3–Ir(s)": [1.79]}, "own_bonds_Å": {"Si1–H2": 1.49, "Si1–H3": 1.58, "Si1–H4": 1.48, "Si1–Cl5": 2.09}, "bader_charge_e": 0.01, "bader_charges_e": {"Si1": 2.55, "H2": -0.63, "H3": -0.53, "H4": -0.63, "Cl5": -0.74}, "work_function_eV": {"clean": 4.95, "with_it": 4.82}, "d_band_centre_of_the_bonded_atoms_when_clean_eV": -2.14, "largest_move_of_a_slab_atom_Å": 0.19, "wavenumbers_cm-1": "55i 25 39 101 120 374 457 482 617 758 872 1202 1599 2142 2183", "structure_Å": "Si1 0.00 0.00 2.29; H2 0.96 0.20 3.41; H3 0.51 1.12 1.29; H4 -0.02 -1.41 1.84; Cl5 -1.87 0.54 3.04; Ir(s) -0.04 1.17 -0.41"}}, "notes": ["SiH3Cl* is taken as it lands from the gas, with no full bond from its Si to the slab. A form with one may be much lower, and may be the one in which it lands on another face.", "In RPBE the reactant lies above the free molecule at this structure, so that method's rates here mean little.", "In r²SCAN+rVV10 the top lies below the reactants or the products, so the barrier is only the rise to the higher of those."], "run_times": ["a search for a fragment's poses with the learned potential PET-MAD (101 atoms): 256 s on 16 vCPUs (Intel Xeon).", "a search for a step's saddles with the learned potential PET-MAD (101 atoms): 1,513 s on 16 vCPUs (Intel Xeon).", "rev-vdW-DF2 search for a saddle and its ends in our DFT code, with the learned potential PET-MAD choosing the steps, 2 runs (101 atoms): 334 to 1,004 s each on 16 vCPUs (AMD EPYC).", "rev-vdW-DF2 relaxation of a slab in our DFT code (96 atoms): 55 s on 16 vCPUs (AMD EPYC).", "rev-vdW-DF2 single point on a slab in our DFT code, with a search for lower electronic states, 3 runs (96 to 101 atoms): 29 to 289 s each on 16 vCPUs (AMD EPYC).", "r²SCAN+rVV10 single point on a slab in our DFT code, with a search for lower electronic states, 2 runs (96 to 101 atoms): 116 to 273 s each on 16 vCPUs (AMD EPYC).", "optB88-vdW single point on a slab in our DFT code, with a search for lower electronic states, 2 runs (96 to 101 atoms): 31 to 53 s each on 16 vCPUs (AMD EPYC).", "RPBE single point on a slab in our DFT code, with a search for lower electronic states, 2 runs (96 to 101 atoms): 21 to 95 s each on 16 vCPUs (AMD EPYC, Intel Xeon).", "searches for saddles and their ends with a learned potential, and not DFT (101 atoms): 23 s on one shared H100.", "rev-vdW-DF2 force constants of an adsorbate by finite differences in our DFT code (101 atoms): 862 s on 16 vCPUs (Intel Xeon)."]}